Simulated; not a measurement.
{"formula": "Fe4Pd15Sb", "space_group": "P4/mmm", "property": "orbital make-up of the electronic states", "method": {"name": "r²SCAN, with Löwdin's projections of the states", "program": "our DFT code", "known_error": "In our tests on 61 crystals, our DFT code and VASP agreed within 0.05 eV on a centre and 1 point on a share nine times in ten, but another choice of orbitals often changes a share by 10 to 60% of itself, and typically moves a centre by 0.1 eV, or by 0.3 for an early metal's d and 0.7 for a metal's p."}, "notes": ["Our DFT code projects the states on free atoms' orbitals, made orthogonal by Löwdin's method, and our own script averages over energy, so counts and shares are approximate.", "A shell's centre is the mean energy of the middle 80% of its filled states, over all its element's atoms, and its marks are the means around their 10% and 90% points. Its count includes its share of the bonds, so a formally empty shell has one too.", "Energies are from the Fermi level, and states are counted down to −12 eV, or −17 for Sb 5s and Sb 5p. A shell may have gaps between its marks, so its centre is a mean and needn't be a level. Weight in a distant band can pull a mark far out, and the centre too.", "Densities of states are of both spins, and are converged to about 5%, except beside narrow peaks and in dips. Those at the Fermi level are averaged over about 0.1 eV, so beside a steep edge they take in its tail.", "The rest of the states lies in shells that aren't named, such as most elements' outer s, or in no orbital, as between the atoms. Most metals' empty p shells aren't projected on, so their neighbours' counts and shares take in part of that weight.", "These states are calculated without spin–orbit coupling, which would split Sb 5p.", "The remaining notes are on the crystal's structure and ground state.", "r²SCAN puts the magnetic metals Cr, Fe and Co too low in energy beside many of their compounds, so one that has been made can seem unstable, most of all where that element is among its competing phases.", "r²SCAN can give a metal moments that are too large, or that the real one lacks, and can choose the wrong order."], "caution": "The crystal's structure or ground state is in some doubt; see the notes after the results.", "values": {"filled_shells": {"Fe 3d": {"electrons_per_atom": 6.3, "centre_eV": -4.18, "lower_mark_eV": -5.6, "upper_mark_eV": -1.4}, "Pd 4d": {"electrons_per_atom": 9.3, "centre_eV": -2.98, "lower_mark_eV": -5.1, "upper_mark_eV": -1.0}, "Sb 5s": {"electrons_per_atom": 1.6, "centre_eV": -9.97, "lower_mark_eV": -11.7, "upper_mark_eV": -1.7}, "Sb 5p": {"electrons_per_atom": 3.1, "centre_eV": -4.92, "lower_mark_eV": -6.7, "upper_mark_eV": -1.2}}, "states_at_the_fermi_level_per_eV_per_atom": 0.45, "mean_states_per_eV_per_atom_in_ranges_from_the_fermi_level": {"−1.5 to 0 eV": 0.99, "−0.3 to 0 eV": 0.58, "0 to 0.3 eV": 0.61, "0 to 1.5 eV": 0.79}, "shares_at_the_fermi_level_percent": {"Pd 4d": 60, "Fe 3d": 19, "Sb 5p": 4, "the rest": 16}, "states_at_the_fermi_level_per_eV_per_atom_of_its_element": {"Fe 3d": 0.42, "Pd 4d": 0.36, "Sb 5s": 0.034, "Sb 5p": 0.4}}, "structure": {"cell": {"a": 3.902, "c": 19.396}, "sites": [["Fe", "2g", 0, 0, 0.2062], ["Fe", "2g", 0, 0, 0.4017], ["Pd", "1c", 0.5, 0.5, 0], ["Pd", "2e", 0, 0.5, 0.5], ["Pd", "2h", 0.5, 0.5, 0.2054], ["Pd", "2h", 0.5, 0.5, 0.402], ["Pd", "4i", 0, 0.5, 0.1073], ["Pd", "4i", 0, 0.5, 0.3039], ["Sb", "1a", 0, 0, 0]], "relaxed_in": "r²SCAN", "starting_structure": "a calculated one from the Alexandria database"}, "ground_state": {"method": "r²SCAN", "program": "our DFT code", "energy_above_hull_meV_per_atom": 17, "magnetic_order": "antiferromagnetic", "kind_of_order_is_decided_in_this_method": false}, "notes_on_the_results": {"notes": ["Within 1.5 eV of the Fermi level the density of states, per eV and atom and averaged over about 0.1 eV, is highest (1.85) at the lower end of that range. Within 1.5 eV of the Fermi level it is lowest (0.29) at the upper end of that range.", "The remaining notes are on the crystal's structure and ground state.", "The magnetic order is undecided, since the lowest states are too close to rank with confidence."]}, "run_times": {"this_property": ["Our DFT code, r²SCAN single point with density of states (40 atoms, 243 k-points, 867-point k-mesh for the density of states, spin-polarised): 13 min on 16 vCPUs (Intel Xeon)."]}}